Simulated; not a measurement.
{"formula": "MgTi11O20", "space_group": "Pm", "property": "electric field gradients and quadrupole couplings", "method": {"name": "r²SCAN+U (U = 1.4 eV on Ti)", "program": "dft", "known_error": "In our tests on 74 crystals, none a known magnet or with a U, 83 quadrupole couplings lay typically 10% from the measured ones, but small ones can be far off, and in four salts with nearly degenerate d orbitals Fe's Mössbauer splittings were mostly 1.6 to 3 times too large."}, "notes": ["The gradients are for atoms at rest. Vzz is the tensor's principal value of largest size. A coupling is the size of eQVzz/h, for the isotope's tabulated quadrupole moment Q (Stone, IAEA, INDC(NDS)-0833, 2021). A site's number counts its element's sites in the structure's order.", "The gradients are those of the magnetic state, whose order, uneven filling of the orbitals or slight distortion can give a site a gradient or an asymmetry that the structure's symmetry forbids. Where it makes a site's atoms differ, the largest is given. An NQR line leaves out the hyperfine field of that order, which would split it.", "The remaining notes are on the crystal's structure and ground state.", "r²SCAN+U can choose the wrong magnetic order, or give one to a crystal that really has none.", "A U can give moments to a compound with one d electron that really has none, as it does the metal SrVO₃, and VO₂, whose ions really pair.", "With a U, an order of the d orbitals can distort a crystal far more than it really does."], "caution": "Some of these results are doubtful; see the notes after them.", "structure": {"cell": {"a": 7.536, "b": 10.024, "c": 10.569, "beta": 109.93}, "sites": [["Mg", "1a", 0, 0, 0], ["Mg", "1b", 0.3117, 0.5, 0.541], ["Ti", "1a", 0.0039, 0, 0.5018], ["Ti", "1a", 0.4892, 0, 0.2444], ["Ti", "1a", 0.5077, 0, 0.7462], ["Ti", "1b", 0.3003, 0.5, 0.0379], ["Ti", "1b", 0.8022, 0.5, 0.7887], ["Ti", "1b", 0.8043, 0.5, 0.2861], ["Ti", "2c", 0.3314, 0.1858, 0.9943], ["Ti", "2c", 0.336, 0.191, 0.498], ["Ti", "2c", 0.4678, 0.3127, 0.7947], ["Ti", "2c", 0.4693, 0.3122, 0.292], ["Ti", "2c", 0.8328, 0.1843, 0.2458], ["Ti", "2c", 0.8401, 0.1864, 0.7453], ["Ti", "2c", 0.9672, 0.3098, 0.0436], ["Ti", "2c", 0.974, 0.3182, 0.5406], ["O", "1a", 0.284, 0, 0.0653], ["O", "1a", 0.2971, 0, 0.5592], ["O", "1a", 0.7865, 0, 0.3205], ["O", "1a", 0.7949, 0, 0.8088], ["O", "1b", 0.0107, 0.5, 0.9739], ["O", "1b", 0.0187, 0.5, 0.4655], ["O", "1b", 0.5101, 0.5, 0.2254], ["O", "1b", 0.5195, 0.5, 0.7303], ["O", "2c", 0.0543, 0.1908, 0.9077], ["O", "2c", 0.0652, 0.1822, 0.4177], ["O", "2c", 0.2411, 0.3239, 0.1325], ["O", "2c", 0.2604, 0.315, 0.6295], ["O", "2c", 0.3794, 0.3707, 0.926], ["O", "2c", 0.3852, 0.3615, 0.4294], ["O", "2c", 0.421, 0.1347, 0.3588], ["O", "2c", 0.4326, 0.134, 0.8521], ["O", "2c", 0.5472, 0.1826, 0.1623], ["O", "2c", 0.5644, 0.1817, 0.6573], ["O", "2c", 0.7392, 0.3196, 0.3713], ["O", "2c", 0.7446, 0.3171, 0.8759], ["O", "2c", 0.8737, 0.3694, 0.1727], ["O", "2c", 0.8763, 0.3638, 0.6799], ["O", "2c", 0.926, 0.1405, 0.1065], ["O", "2c", 0.9311, 0.1316, 0.6148]], "relaxed_in": "r²SCAN+U (U = 1.4 eV on Ti)", "starting_structure": "a calculated one from the Materials Project"}, "values": {"sites": {"Mg1": {"Vzz_1e21_V_per_m2": -0.32, "asymmetry": 0.37, "isotope": "25Mg", "quadrupole_coupling_size_MHz": 1.56, "highest_NQR_line_MHz": 0.457}, "Mg2": {"Vzz_1e21_V_per_m2": 0.26, "asymmetry": 0.58, "isotope": "25Mg", "quadrupole_coupling_size_MHz": 1.23, "highest_NQR_line_MHz": 0.348}, "Ti1": {"Vzz_1e21_V_per_m2": 8.65, "asymmetry": 0.49, "Vzz_axis": "at 42° to its shortest bond (to O)", "isotope": "49Ti", "quadrupole_coupling_size_MHz": 51.7, "highest_NQR_line_MHz": 10.8}, "Ti2": {"Vzz_1e21_V_per_m2": 9.87, "asymmetry": 0.26, "Vzz_axis": "at 43° to its shortest bond (to O)", "isotope": "49Ti", "quadrupole_coupling_size_MHz": 58.9, "highest_NQR_line_MHz": 12.5}, "Ti3": {"Vzz_1e21_V_per_m2": 7.6, "asymmetry": 0.62, "Vzz_axis": "at 44° to its shortest bond (to O)", "isotope": "49Ti", "quadrupole_coupling_size_MHz": 45.4, "highest_NQR_line_MHz": 9.33}, "Ti4": {"Vzz_1e21_V_per_m2": 7.45, "asymmetry": 0.49, "Vzz_axis": "at 41° to its shortest bond (to O)", "isotope": "49Ti", "quadrupole_coupling_size_MHz": 44.5, "highest_NQR_line_MHz": 9.3}, "Ti5": {"Vzz_1e21_V_per_m2": 9.26, "asymmetry": 0.2, "Vzz_axis": "at 44° to its shortest bond (to O)", "isotope": "49Ti", "quadrupole_coupling_size_MHz": 55.3, "highest_NQR_line_MHz": 11.8}, "Ti6": {"Vzz_1e21_V_per_m2": 8.22, "asymmetry": 0.43, "Vzz_axis": "at 42° to its shortest bond (to O)", "isotope": "49Ti", "quadrupole_coupling_size_MHz": 49.1, "highest_NQR_line_MHz": 10.3}, "Ti7": {"Vzz_1e21_V_per_m2": 5.2, "asymmetry": 0.61, "Vzz_axis": "at 13° to its shortest bond (to O)", "isotope": "49Ti", "quadrupole_coupling_size_MHz": 31.1, "highest_NQR_line_MHz": 6.4}, "Ti8": {"Vzz_1e21_V_per_m2": -1.66, "asymmetry": 0.96, "Vzz_axis": "towards a neighbouring O", "isotope": "49Ti", "quadrupole_coupling_size_MHz": 9.93, "highest_NQR_line_MHz": 1.92}, "Ti9": {"Vzz_1e21_V_per_m2": 2.04, "asymmetry": 0.95, "Vzz_axis": "at 21° to its shortest bond (to O)", "isotope": "49Ti", "quadrupole_coupling_size_MHz": 12.2, "highest_NQR_line_MHz": 2.36}, "Ti10": {"Vzz_1e21_V_per_m2": 3.03, "asymmetry": 0.48, "Vzz_axis": "towards a neighbouring O", "isotope": "49Ti", "quadrupole_coupling_size_MHz": 18.1, "highest_NQR_line_MHz": 3.79}, "Ti11": {"Vzz_1e21_V_per_m2": 5.77, "asymmetry": 0.17, "Vzz_axis": "at 20° to its shortest bond (to O)", "isotope": "49Ti", "quadrupole_coupling_size_MHz": 34.5, "highest_NQR_line_MHz": 7.37}, "Ti12": {"Vzz_1e21_V_per_m2": -2.18, "asymmetry": 0.38, "Vzz_axis": "towards a neighbouring O", "isotope": "49Ti", "quadrupole_coupling_size_MHz": 13.0, "highest_NQR_line_MHz": 2.75}, "Ti13": {"Vzz_1e21_V_per_m2": -0.72, "asymmetry": 0.53, "Vzz_axis": "towards a neighbouring O", "isotope": "49Ti", "quadrupole_coupling_size_MHz": 4.28, "highest_NQR_line_MHz": 0.891}, "Ti14": {"Vzz_1e21_V_per_m2": 6.5, "asymmetry": 0.17, "Vzz_axis": "at 20° to its shortest bond (to O)", "isotope": "49Ti", "quadrupole_coupling_size_MHz": 38.8, "highest_NQR_line_MHz": 8.3}, "O1": {"Vzz_1e21_V_per_m2": 1.06, "asymmetry": 0.63, "isotope": "17O", "quadrupole_coupling_size_MHz": 0.655, "highest_NQR_line_MHz": 0.184}, "O2": {"Vzz_1e21_V_per_m2": -0.33, "asymmetry": 0.17, "isotope": "17O", "quadrupole_coupling_size_MHz": 0.207, "highest_NQR_line_MHz": 0.062}, "O3": {"Vzz_1e21_V_per_m2": -1.16, "asymmetry": 0.34, "isotope": "17O", "quadrupole_coupling_size_MHz": 0.716, "highest_NQR_line_MHz": 0.21}, "O4": {"Vzz_1e21_V_per_m2": -1.07, "asymmetry": 0.62, "isotope": "17O", "quadrupole_coupling_size_MHz": 0.665, "highest_NQR_line_MHz": 0.187}, "O5": {"Vzz_1e21_V_per_m2": 0.83, "asymmetry": 0.76, "isotope": "17O", "quadrupole_coupling_size_MHz": 0.514, "highest_NQR_line_MHz": 0.141}, "O6": {"Vzz_1e21_V_per_m2": -0.76, "asymmetry": 0.5, "isotope": "17O", "quadrupole_coupling_size_MHz": 0.469, "highest_NQR_line_MHz": 0.135}, "O7": {"Vzz_1e21_V_per_m2": 0.37, "asymmetry": 0.8, "isotope": "17O", "quadrupole_coupling_size_MHz": 0.227, "highest_NQR_line_MHz": 0.062}, "O8": {"Vzz_1e21_V_per_m2": -1.21, "asymmetry": 0.31, "isotope": "17O", "quadrupole_coupling_size_MHz": 0.747, "highest_NQR_line_MHz": 0.22}, "O9": {"Vzz_1e21_V_per_m2": -1.95, "asymmetry": 0.87, "isotope": "17O", "quadrupole_coupling_size_MHz": 1.2, "highest_NQR_line_MHz": 0.326}, "O10": {"Vzz_1e21_V_per_m2": 0.93, "asymmetry": 0.22, "isotope": "17O", "quadrupole_coupling_size_MHz": 0.578, "highest_NQR_line_MHz": 0.172}, "O11": {"Vzz_1e21_V_per_m2": 2.02, "asymmetry": 0.39, "isotope": "17O", "quadrupole_coupling_size_MHz": 1.25, "highest_NQR_line_MHz": 0.364}, "O12": {"Vzz_1e21_V_per_m2": -2.21, "asymmetry": 0.59, "isotope": "17O", "quadrupole_coupling_size_MHz": 1.37, "highest_NQR_line_MHz": 0.387}, "O13": {"Vzz_1e21_V_per_m2": 1.2, "asymmetry": 0.7, "isotope": "17O", "quadrupole_coupling_size_MHz": 0.745, "highest_NQR_line_MHz": 0.207}, "O14": {"Vzz_1e21_V_per_m2": 0.32, "asymmetry": 0.84, "isotope": "17O", "quadrupole_coupling_size_MHz": 0.198, "highest_NQR_line_MHz": 0.054}, "O15": {"Vzz_1e21_V_per_m2": 1.01, "asymmetry": 0.08, "isotope": "17O", "quadrupole_coupling_size_MHz": 0.626, "highest_NQR_line_MHz": 0.188}, "O16": {"Vzz_1e21_V_per_m2": 0.48, "asymmetry": 0.95, "isotope": "17O", "quadrupole_coupling_size_MHz": 0.299, "highest_NQR_line_MHz": 0.08}, "O17": {"Vzz_1e21_V_per_m2": 0.87, "asymmetry": 0.8, "isotope": "17O", "quadrupole_coupling_size_MHz": 0.539, "highest_NQR_line_MHz": 0.147}, "O18": {"Vzz_1e21_V_per_m2": 1.87, "asymmetry": 0.45, "isotope": "17O", "quadrupole_coupling_size_MHz": 1.16, "highest_NQR_line_MHz": 0.335}, "O19": {"Vzz_1e21_V_per_m2": 1.05, "asymmetry": 0.07, "isotope": "17O", "quadrupole_coupling_size_MHz": 0.651, "highest_NQR_line_MHz": 0.195}, "O20": {"Vzz_1e21_V_per_m2": 1.64, "asymmetry": 0.4, "isotope": "17O", "quadrupole_coupling_size_MHz": 1.01, "highest_NQR_line_MHz": 0.296}, "O21": {"Vzz_1e21_V_per_m2": 1.22, "asymmetry": 0.93, "isotope": "17O", "quadrupole_coupling_size_MHz": 0.754, "highest_NQR_line_MHz": 0.202}, "O22": {"Vzz_1e21_V_per_m2": 1.14, "asymmetry": 0.13, "isotope": "17O", "quadrupole_coupling_size_MHz": 0.707, "highest_NQR_line_MHz": 0.211}, "O23": {"Vzz_1e21_V_per_m2": 0.44, "asymmetry": 0.84, "isotope": "17O", "quadrupole_coupling_size_MHz": 0.273, "highest_NQR_line_MHz": 0.074}, "O24": {"Vzz_1e21_V_per_m2": 1.67, "asymmetry": 0.35, "isotope": "17O", "quadrupole_coupling_size_MHz": 1.03, "highest_NQR_line_MHz": 0.304}}}, "ground_state": {"method": "r²SCAN+U", "program": "dft", "energy_above_hull_meV_per_atom": 1, "magnetic_order": "ferrimagnetic", "kind_of_order_is_decided_in_this_method": false}, "notes_on_the_results": {"notes": ["Where the asymmetry is near 1, Vzz's sign and axis say little.", "The remaining notes are on the crystal's structure and ground state.", "The crystal's relaxation began in space group P2_1/m with 64 atoms in the primitive cell, and didn't keep that symmetry.", "The magnetic order is undecided, since the runs disagree on how the lowest states rank.", "Against the structure on which the magnetic orders were first compared, the lowest one's relaxation shifts atoms by up to 0.15 Å.", "The electrons with a U may settle in several states, and this is the lowest that a search found in this cell."]}, "run_times": {"this_property": ["r²SCAN+U single point with electric field gradients (64 atoms, 48 k-points, spin-polarised): 5.9 min on 16 vCPUs (AMD EPYC)."]}}